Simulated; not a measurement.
{"series": "A free film of tetragonal (P4₂/nmc) ZrO2 with (101) faces, 5 layers of cations thick, at its crystal's own lattice, with n × (H2O taken up) on each face of the cell", "what_changes": "the number n", "about": "These values are gathered from the members' own records, and the series may have further members that aren't given here. A pair of members is compared in the methods that have both. The methods disagree on it if two put it in opposite orders, each by more than any stated margin, and it's otherwise too close to tell if one is within that margin. Signs are counted likewise. A percentage is null where the mean size is within the margin. Agreement between methods doesn't show that they're right.", "quantities": [{"quantity": "the mean surface energy of its two faces, against free H2O at 0 K, in J/m²", "methods_and_checks": ["Single points, in VASP unless another code is named, on r²SCAN+rVV10 structures that the learned potential PET-MAD searched, at 0 K with static nuclei. One-shot HSE06 is HSE06's energy and levels on r²SCAN+rVV10's orbitals, without self-consistency. r²SCAN+rVV10's adsorption energies of water, with no vibrations, against 10 heats measured on oxides' powders: 39% off on average (our mark is 25%), and 10 are too large in size; the changes between them are 59% off (mark 50%), and 26 of 33 go the right way. This missed our marks. r²SCAN+rVV10's adsorption energies of water and ammonia, with no vibrations, against 6 from thermal desorption off single faces of TiO2 and MgO: 24% off on average (our mark is 25%), and 5 are too large in size; the changes between them are 40% off (mark 50%), and 6 of 6 go the right way. This met our marks. r²SCAN+rVV10's surface energies with water, against 7 measured on powders: 62% off on average (our mark is 25%), and 0 are too large in size; the changes between them are 92% off (mark 50%), and 13 of 17 go the right way. This missed our marks. A search with twice the effort, from another seed, found a lower form, by over 0.02 J/m², in 3 of 34 films with an ending or moved ions that keep their phase. The largest gain was 0.09 J/m², or 8% of their mean surface energy. The records give the forms so found, but a film with no such start may have missed as much."], "members": [{"member": "n = 1", "r²SCAN+rVV10": 0.856, "r²SCAN": 0.67, "PBEsol": 0.63, "LDA": 0.73, "one-shot HSE06": 0.618}, {"member": "n = 2", "r²SCAN+rVV10": 0.429, "r²SCAN": 0.276, "PBEsol": 0.296, "LDA": 0.316, "one-shot HSE06": 0.299}, {"member": "n = 3", "r²SCAN+rVV10": 0.05, "r²SCAN": -0.047, "PBEsol": -0.046, "LDA": -0.184, "one-shot HSE06": 0.027}, {"member": "n = 4", "r²SCAN+rVV10": -0.293, "r²SCAN": -0.323, "PBEsol": -0.337, "LDA": -0.65, "one-shot HSE06": -0.175}, {"member": "n = 5", "note": "Some of its molecules are on no cation, and its levels depend on how those are turned, so they aren't compared.", "r²SCAN+rVV10": -0.561, "r²SCAN": -0.552, "PBEsol": -0.599, "LDA": -1.026, "one-shot HSE06": -0.361}, {"member": "n = 6", "note": "Some of its molecules are on no cation, and its levels depend on how those are turned, so they aren't compared.", "r²SCAN+rVV10": -0.865, "r²SCAN": -0.818, "PBEsol": -0.905, "LDA": -1.442, "one-shot HSE06": -0.585}], "agreement": {"margin": 0.02, "all methods": {"on_each_member's_sign": {"agree": 5, "disagree": 1}, "on_each_pair's_order": {"agree": 15, "disagree": 0}}, "r²SCAN against r²SCAN+rVV10": {"on_each_member's_sign": {"agree": 5, "disagree": 1}, "on_each_pair's_order": {"agree": 15, "disagree": 0}, "mean_difference": -0.0683, "mean_absolute_difference_as_percent_of_the_mean_size": 17.1, "mean_absolute_difference_in_changes_between_members_as_percent_of_their_mean_size": 14.4}, "PBEsol against r²SCAN+rVV10": {"on_each_member's_sign": {"agree": 5, "disagree": 1}, "on_each_pair's_order": {"agree": 15, "disagree": 0}, "mean_difference": -0.0962, "mean_absolute_difference_as_percent_of_the_mean_size": 18.9, "mean_absolute_difference_in_changes_between_members_as_percent_of_their_mean_size": 10.7}, "LDA against r²SCAN+rVV10": {"on_each_member's_sign": {"agree": 5, "disagree": 1}, "on_each_pair's_order": {"agree": 15, "disagree": 0}, "mean_difference": -0.312, "mean_absolute_difference_as_percent_of_the_mean_size": 61.3, "mean_absolute_difference_in_changes_between_members_as_percent_of_their_mean_size": 29.0}, "one-shot HSE06 against r²SCAN+rVV10": {"on_each_member's_sign": {"agree": 6, "disagree": 0}, "on_each_pair's_order": {"agree": 15, "disagree": 0}, "mean_difference": 0.0345, "mean_absolute_difference_as_percent_of_the_mean_size": 32.4, "mean_absolute_difference_in_changes_between_members_as_percent_of_their_mean_size": 31.2}}}, {"quantity": "the film's energy over the compound's usual crystal, against free H2O at 0 K, in meV per cation", "methods_and_checks": ["Single points, in VASP unless another code is named, on r²SCAN+rVV10 structures that the learned potential PET-MAD searched, at 0 K with static nuclei. One-shot HSE06 is HSE06's energy and levels on r²SCAN+rVV10's orbitals, without self-consistency. r²SCAN+rVV10's adsorption energies of water, with no vibrations, against 10 heats measured on oxides' powders: 39% off on average (our mark is 25%), and 10 are too large in size; the changes between them are 59% off (mark 50%), and 26 of 33 go the right way. This missed our marks. r²SCAN+rVV10's adsorption energies of water and ammonia, with no vibrations, against 6 from thermal desorption off single faces of TiO2 and MgO: 24% off on average (our mark is 25%), and 5 are too large in size; the changes between them are 40% off (mark 50%), and 6 of 6 go the right way. This met our marks. r²SCAN+rVV10's surface energies with water, against 7 measured on powders: 62% off on average (our mark is 25%), and 0 are too large in size; the changes between them are 92% off (mark 50%), and 13 of 17 go the right way. This missed our marks. A search with twice the effort, from another seed, found a lower form, by over 0.02 J/m², in 3 of 34 films with an ending or moved ions that keep their phase. The largest gain was 0.09 J/m², or 8% of their mean surface energy. The records give the forms so found, but a film with no such start may have missed as much."], "members": [{"member": "n = 1", "r²SCAN+rVV10": 303.9, "r²SCAN": 269.8, "PBEsol": 257.3, "LDA": 262.0, "one-shot HSE06": 272.1}, {"member": "n = 2", "r²SCAN+rVV10": 182.6, "r²SCAN": 158.1, "PBEsol": 162.8, "LDA": 144.4, "one-shot HSE06": 181.4}, {"member": "n = 3", "r²SCAN+rVV10": 75.1, "r²SCAN": 66.5, "PBEsol": 65.7, "LDA": 2.4, "one-shot HSE06": 104.2}, {"member": "n = 4", "r²SCAN+rVV10": -22.4, "r²SCAN": -11.8, "PBEsol": -17.1, "LDA": -129.9, "one-shot HSE06": 46.9}, {"member": "n = 5", "note": "Some of its molecules are on no cation, and its levels depend on how those are turned, so they aren't compared.", "r²SCAN+rVV10": -98.4, "r²SCAN": -76.8, "PBEsol": -91.3, "LDA": -236.6, "one-shot HSE06": -5.9}, {"member": "n = 6", "note": "Some of its molecules are on no cation, and its levels depend on how those are turned, so they aren't compared.", "r²SCAN+rVV10": -184.7, "r²SCAN": -152.4, "PBEsol": -178.2, "LDA": -354.5, "one-shot HSE06": -69.5}], "agreement": {"margin": 3.0, "all methods": {"on_each_member's_sign": {"agree": 4, "disagree": 1, "too_close_to_tell": 1}, "on_each_pair's_order": {"agree": 15, "disagree": 0}}, "r²SCAN against r²SCAN+rVV10": {"on_each_member's_sign": {"agree": 6, "disagree": 0}, "on_each_pair's_order": {"agree": 15, "disagree": 0}, "mean_difference": -0.45, "mean_absolute_difference_as_percent_of_the_mean_size": 15.2, "mean_absolute_difference_in_changes_between_members_as_percent_of_their_mean_size": 14.5}, "PBEsol against r²SCAN+rVV10": {"on_each_member's_sign": {"agree": 6, "disagree": 0}, "on_each_pair's_order": {"agree": 15, "disagree": 0}, "mean_difference": -9.48, "mean_absolute_difference_as_percent_of_the_mean_size": 10.9, "mean_absolute_difference_in_changes_between_members_as_percent_of_their_mean_size": 10.7}, "LDA against r²SCAN+rVV10": {"on_each_member's_sign": {"agree": 5, "disagree": 0, "too_close_to_tell": 1}, "on_each_pair's_order": {"agree": 15, "disagree": 0}, "mean_difference": -94.7, "mean_absolute_difference_as_percent_of_the_mean_size": 65.5, "mean_absolute_difference_in_changes_between_members_as_percent_of_their_mean_size": 29.0}, "one-shot HSE06 against r²SCAN+rVV10": {"on_each_member's_sign": {"agree": 5, "disagree": 1}, "on_each_pair's_order": {"agree": 15, "disagree": 0}, "mean_difference": 45.5, "mean_absolute_difference_as_percent_of_the_mean_size": 39.1, "mean_absolute_difference_in_changes_between_members_as_percent_of_their_mean_size": 31.2}}}, {"quantity": "the film's gap, in eV", "methods_and_checks": ["Single points, in VASP unless another code is named, on r²SCAN+rVV10 structures that the learned potential PET-MAD searched, at 0 K with static nuclei. One-shot HSE06 is HSE06's energy and levels on r²SCAN+rVV10's orbitals, without self-consistency. The crystals' ionisation energies in HSE06, one-shot or self-consistent, against 9 from photoemission on oxides and GaN: 7% off on average (our mark is 10%), and 3 are too large in size; the changes between them are 71% off (mark 50%), and 24 of 27 go the right way. This missed our marks. A search with twice the effort, from another seed, found a lower form, by over 0.02 J/m², in 3 of 34 films with an ending or moved ions that keep their phase. The largest gain was 0.09 J/m², or 8% of their mean surface energy. The records give the forms so found, but a film with no such start may have missed as much. With hydrogen on the faces, the levels depend on which of several nearly tied arrangements is lowest. In 33 of our first 94 watered films with several forms, those within 0.1 eV of each other differed by over 0.5 eV in the vacuum's step, and by up to 1.9 eV, or 30% of an ionisation energy. One-shot gaps are wider than self-consistent ones by 10% in TiO2, 32% in CeO2, and within 5% of them in our other compounds that had both."], "members": [{"member": "n = 1", "r²SCAN+rVV10": 4.43, "one-shot HSE06": 5.7}, {"member": "n = 2", "r²SCAN+rVV10": 4.65, "one-shot HSE06": 5.95}, {"member": "n = 3", "r²SCAN+rVV10": 4.75, "one-shot HSE06": 5.98}, {"member": "n = 4", "r²SCAN+rVV10": 4.77, "one-shot HSE06": 5.72}, {"member": "n = 5", "note": "Some of its molecules are on no cation, and its levels depend on how those are turned, so they aren't compared."}, {"member": "n = 6", "note": "Some of its molecules are on no cation, and its levels depend on how those are turned, so they aren't compared."}], "agreement": {"margin": 0.05, "one-shot HSE06 against r²SCAN+rVV10": {"on_each_member's_sign": {"agree": 4, "disagree": 0}, "on_each_pair's_order": {"agree": 2, "disagree": 1, "too_close_to_tell": 3}, "mean_difference": 1.19, "mean_absolute_difference_as_percent_of_the_mean_size": 25.5, "mean_absolute_difference_in_changes_between_members_as_percent_of_their_mean_size": 97.3}}}, {"quantity": "the crystal's ionisation energy through the film's faces, as their mean, in eV", "methods_and_checks": ["Single points, in VASP unless another code is named, on r²SCAN+rVV10 structures that the learned potential PET-MAD searched, at 0 K with static nuclei. One-shot HSE06 is HSE06's energy and levels on r²SCAN+rVV10's orbitals, without self-consistency. The crystals' ionisation energies in HSE06, one-shot or self-consistent, against 9 from photoemission on oxides and GaN: 7% off on average (our mark is 10%), and 3 are too large in size; the changes between them are 71% off (mark 50%), and 24 of 27 go the right way. This missed our marks. A search with twice the effort, from another seed, found a lower form, by over 0.02 J/m², in 3 of 34 films with an ending or moved ions that keep their phase. The largest gain was 0.09 J/m², or 8% of their mean surface energy. The records give the forms so found, but a film with no such start may have missed as much. With hydrogen on the faces, the levels depend on which of several nearly tied arrangements is lowest. In 33 of our first 94 watered films with several forms, those within 0.1 eV of each other differed by over 0.5 eV in the vacuum's step, and by up to 1.9 eV, or 30% of an ionisation energy. One-shot gaps are wider than self-consistent ones by 10% in TiO2, 32% in CeO2, and within 5% of them in our other compounds that had both."], "members": [{"member": "n = 1", "r²SCAN+rVV10": 7.21, "one-shot HSE06": 7.92}, {"member": "n = 2", "r²SCAN+rVV10": 6.97, "one-shot HSE06": 7.69}, {"member": "n = 3", "r²SCAN+rVV10": 6.49, "one-shot HSE06": 7.21}, {"member": "n = 4", "r²SCAN+rVV10": 5.87, "one-shot HSE06": 6.59}, {"member": "n = 5", "note": "Some of its molecules are on no cation, and its levels depend on how those are turned, so they aren't compared."}, {"member": "n = 6", "note": "Some of its molecules are on no cation, and its levels depend on how those are turned, so they aren't compared."}], "agreement": {"margin": 0.05, "one-shot HSE06 against r²SCAN+rVV10": {"on_each_member's_sign": {"agree": 4, "disagree": 0}, "on_each_pair's_order": {"agree": 6, "disagree": 0}, "mean_difference": 0.718, "mean_absolute_difference_as_percent_of_the_mean_size": 10.8, "mean_absolute_difference_in_changes_between_members_as_percent_of_their_mean_size": 0.7}}}, {"quantity": "the energy of the change from the bare film, against free H2O at 0 K, in eV for each (H2O taken up)", "methods_and_checks": ["Single points, in VASP unless another code is named, on r²SCAN+rVV10 structures that the learned potential PET-MAD searched, at 0 K with static nuclei. One-shot HSE06 is HSE06's energy and levels on r²SCAN+rVV10's orbitals, without self-consistency. r²SCAN+rVV10's adsorption energies of water, with no vibrations, against 10 heats measured on oxides' powders: 39% off on average (our mark is 25%), and 10 are too large in size; the changes between them are 59% off (mark 50%), and 26 of 33 go the right way. This missed our marks. r²SCAN+rVV10's adsorption energies of water and ammonia, with no vibrations, against 6 from thermal desorption off single faces of TiO2 and MgO: 24% off on average (our mark is 25%), and 5 are too large in size; the changes between them are 40% off (mark 50%), and 6 of 6 go the right way. This met our marks. r²SCAN+rVV10's surface energies with water, against 7 measured on powders: 62% off on average (our mark is 25%), and 0 are too large in size; the changes between them are 92% off (mark 50%), and 13 of 17 go the right way. This missed our marks. A search with twice the effort, from another seed, found a lower form, by over 0.02 J/m², in 3 of 34 films with an ending or moved ions that keep their phase. The largest gain was 0.09 J/m², or 8% of their mean surface energy. The records give the forms so found, but a film with no such start may have missed as much."], "members": [{"member": "n = 1", "r²SCAN+rVV10": -1.716, "r²SCAN": -1.616, "PBEsol": -1.594, "LDA": -1.932, "one-shot HSE06": -1.537}, {"member": "n = 2", "r²SCAN+rVV10": -1.465, "r²SCAN": -1.366, "PBEsol": -1.27, "LDA": -1.554, "one-shot HSE06": -1.222}, {"member": "n = 3", "r²SCAN+rVV10": -1.335, "r²SCAN": -1.216, "PBEsol": -1.17, "LDA": -1.509, "one-shot HSE06": -1.072}, {"member": "n = 4", "r²SCAN+rVV10": -1.245, "r²SCAN": -1.108, "PBEsol": -1.084, "LDA": -1.463, "one-shot HSE06": -0.947}, {"member": "n = 5", "note": "Some of its molecules are on no cation, and its levels depend on how those are turned, so they aren't compared.", "r²SCAN+rVV10": -1.148, "r²SCAN": -1.016, "PBEsol": -1.016, "LDA": -1.384, "one-shot HSE06": -0.863}, {"member": "n = 6", "note": "Some of its molecules are on no cation, and its levels depend on how those are turned, so they aren't compared.", "r²SCAN+rVV10": -1.1, "r²SCAN": -0.973, "PBEsol": -0.992, "LDA": -1.349, "one-shot HSE06": -0.825}], "agreement": {"margin": 0.03, "all methods": {"on_each_member's_sign": {"agree": 6, "disagree": 0}, "on_each_pair's_order": {"agree": 14, "disagree": 0, "too_close_to_tell": 1}}, "r²SCAN against r²SCAN+rVV10": {"on_each_member's_sign": {"agree": 6, "disagree": 0}, "on_each_pair's_order": {"agree": 15, "disagree": 0}, "mean_difference": 0.119, "mean_absolute_difference_as_percent_of_the_mean_size": 8.9, "mean_absolute_difference_in_changes_between_members_as_percent_of_their_mean_size": 7.1}, "PBEsol against r²SCAN+rVV10": {"on_each_member's_sign": {"agree": 6, "disagree": 0}, "on_each_pair's_order": {"agree": 14, "disagree": 0, "too_close_to_tell": 1}, "mean_difference": 0.147, "mean_absolute_difference_as_percent_of_the_mean_size": 11.0, "mean_absolute_difference_in_changes_between_members_as_percent_of_their_mean_size": 14.4}, "LDA against r²SCAN+rVV10": {"on_each_member's_sign": {"agree": 6, "disagree": 0}, "on_each_pair's_order": {"agree": 15, "disagree": 0}, "mean_difference": -0.197, "mean_absolute_difference_as_percent_of_the_mean_size": 14.8, "mean_absolute_difference_in_changes_between_members_as_percent_of_their_mean_size": 24.0}, "one-shot HSE06 against r²SCAN+rVV10": {"on_each_member's_sign": {"agree": 6, "disagree": 0}, "on_each_pair's_order": {"agree": 15, "disagree": 0}, "mean_difference": 0.257, "mean_absolute_difference_as_percent_of_the_mean_size": 19.3, "mean_absolute_difference_in_changes_between_members_as_percent_of_their_mean_size": 17.8}}}, {"quantity": "the mean surface stress, in N/m", "methods_and_checks": ["Single points, in VASP unless another code is named, on r²SCAN+rVV10 structures that the learned potential PET-MAD searched, at 0 K with static nuclei. One-shot HSE06 is HSE06's energy and levels on r²SCAN+rVV10's orbitals, without self-consistency. It hasn't been checked against measurements. A search with twice the effort, from another seed, found a lower form, by over 0.02 J/m², in 3 of 34 films with an ending or moved ions that keep their phase. The largest gain was 0.09 J/m², or 8% of their mean surface energy. The records give the forms so found, but a film with no such start may have missed as much."], "members": [{"member": "n = 1", "r²SCAN+rVV10": 2.7}, {"member": "n = 2", "r²SCAN+rVV10": 3.12}, {"member": "n = 3", "r²SCAN+rVV10": 1.2}, {"member": "n = 4", "r²SCAN+rVV10": -0.21}, {"member": "n = 5", "note": "Some of its molecules are on no cation, and its levels depend on how those are turned, so they aren't compared.", "r²SCAN+rVV10": -0.06}, {"member": "n = 6", "note": "Some of its molecules are on no cation, and its levels depend on how those are turned, so they aren't compared.", "r²SCAN+rVV10": 0.24}]}]}